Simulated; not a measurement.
{"formula": "ScIrB4", "space_group": "Pbam", "property": "Bader charges", "method": {"name": "r²SCAN, with Bader's analysis of the density", "program": "our DFT code", "known_error": "In our tests on over 100 crystals, our DFT code's and VASP's mean charges of an element differed by 0.01 e in the median, and by about 0.3 e at most, in perchlorates, where our DFT code's match a calculation with all the electrons."}, "notes": ["Sites are numbered by element in the order of the structure's list, and are given only where an element's atoms differ by 0.05 e or more.", "A Bader charge is not an oxidation state: in a salt it's usually smaller, and in an alloy it also counts how the atoms share the space.", "Our own script averages the atoms' charges, and gives any maximum of the density on a bond between two like atoms of a non-metal or metalloid to those atoms.", "Electrons between the atoms, as in an electride, count as an atom's unless the density has a maximum there.", "The values leave out spin–orbit coupling."], "structure": {"cell": {"a": 5.853, "b": 11.358, "c": 3.451}, "sites": [["Sc", "4g", 0.1331, 0.1486, 0], ["Ir", "4g", 0.1463, 0.402, 0], ["B", "4h", 0.0232, 0.6945, 0.5], ["B", "4h", 0.1148, 0.5485, 0.5], ["B", "4h", 0.1335, 0.9711, 0.5], ["B", "4h", 0.2022, 0.8118, 0.5]], "relaxed_in": "r²SCAN", "starting_structure": "a calculated one from the Alexandria database"}, "values": {"mean_charges_e": {"Sc": 1.73, "Ir": -0.41, "B": -0.33}, "charges_of_unlike_sites_e": {"B1": -0.33, "B2": -0.42, "B3": -0.3, "B4": -0.27}, "mean_basin_volumes_Å3": {"Sc": 9.5, "Ir": 15.8, "B": 8.0}}, "ground_state": {"method": "r²SCAN", "program": "our DFT code", "energy_above_hull_meV_per_atom": 15, "magnetic_order": "none"}, "run_times": {"this_property": ["Our DFT code, r²SCAN single point with Bader charges (24 atoms, 360 k-points): 25 s on 16 vCPUs (AMD EPYC)."]}}